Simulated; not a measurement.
{"formula": "BaPd2Zn9", "space_group": "I4_1/amd", "property": "orbital make-up of the electronic states", "method": {"name": "r²SCAN, with Löwdin's projections of the states", "program": "our DFT code", "known_error": "In our tests on 61 crystals, our DFT code and VASP agreed within 0.05 eV on a centre and 1 point on a share nine times in ten, but another choice of orbitals often changes a share by 10 to 60% of itself, and typically moves a centre by 0.1 eV, or by 0.3 for an early metal's d and 0.7 for a metal's p."}, "notes": ["Our DFT code projects the states on free atoms' orbitals, made orthogonal by Löwdin's method, and our own script averages over energy, so counts and shares are approximate.", "A shell's centre is the mean energy of the middle 80% of its filled states, over all its element's atoms, and its marks are the means around their 10% and 90% points. Its count includes its share of the bonds, so a formally empty shell has one too.", "In our tests against measurement (in arXiv:1505.05245 and arXiv:2007.11150), r²SCAN put the d states of Zn and Cd 1.6 to 3.2 eV too high.", "Energies are from the Fermi level, and states are counted down to −12 eV, or −17 for Ba 5p and Zn 3d. A shell may have gaps between its marks, so its centre is a mean and needn't be a level. Weight in a distant band can pull a mark far out, and the centre too.", "Densities of states are of both spins, and are converged to about 5%, except beside narrow peaks and in dips. Those at the Fermi level are averaged over about 0.1 eV, so beside a steep edge they take in its tail.", "The empty d shell of Ba is projected on for the shares, and not for the counts.", "The d shell of Ba is wide enough to take in part of the neighbours' states, so its weight at the Fermi level can be too high.", "These states are calculated without spin–orbit coupling, which would split Ba 5p."], "caution": "Some of these results are doubtful; see the notes after them.", "structure": {"origin_choice": 2, "cell": {"a": 10.729, "c": 7.002}, "sites": [["Ba", "4a", 0, 0.75, 0.125], ["Pd", "8d", 0, 0, 0.5], ["Zn", "4b", 0, 0.25, 0.375], ["Zn", "32i", 0.1249, 0.0412, 0.1895]], "relaxed_in": "r²SCAN", "starting_structure": "a calculated one from the Alexandria database"}, "values": {"filled_shells": {"Ba 5p": {"electrons_per_atom": 6.0, "centre_eV": -13.42, "lower_mark_eV": -13.5, "upper_mark_eV": -12.8}, "Pd 4d": {"electrons_per_atom": 9.6, "centre_eV": -3.36, "lower_mark_eV": -5.3, "upper_mark_eV": -2.2}, "Zn 3d": {"electrons_per_atom": 10.0, "centre_eV": -7.46, "lower_mark_eV": -8.0, "upper_mark_eV": -7.0}}, "states_at_the_fermi_level_per_eV_per_atom": 0.52, "mean_states_per_eV_per_atom_in_ranges_from_the_fermi_level": {"−1.5 to 0 eV": 0.34, "−0.3 to 0 eV": 0.44, "0 to 0.3 eV": 0.45, "0 to 1.5 eV": 0.27}, "shares_at_the_fermi_level_percent": {"Ba 5d": 20, "Pd 4d": 7, "Zn 3d": 1, "the rest": 72}, "states_at_the_fermi_level_per_eV_per_atom_of_its_element": {"Ba 5d": 1.23, "Pd 4d": 0.23, "Zn 3d": 0.009}}, "ground_state": {"method": "r²SCAN", "program": "our DFT code", "energy_above_hull_meV_per_atom": 16, "magnetic_order": "none"}, "notes_on_the_results": {"notes": ["Within 1.5 eV of the Fermi level the density of states, per eV and atom and averaged over about 0.1 eV, is highest (0.53) at +0.05 eV. Within 1.5 eV of the Fermi level it is lowest (0.17) at +1.35 eV.", "The rest of the states lies in shells that aren't named, such as most elements' outer s, or in no orbital, as between the atoms. At the Fermi level it is so large that the named shells are a poor description. Most metals' empty p shells aren't projected on, so their neighbours' counts and shares take in part of that weight."]}, "run_times": {"this_property": ["Our DFT code, r²SCAN single point with density of states, 2 runs (24 atoms, 6×6×6 k-mesh, 11×11×11 k-mesh for the density of states): 67 to 84 s each on 16 vCPUs (AMD EPYC).", "Of these, the runs added for the analysis of the shells (methods run: r²SCAN) used 22 vCPU-minutes.", "Of these, the runs added for the analysis of the Fermi level (methods run: r²SCAN) used 18 vCPU-minutes.", "A calculation may also rest on runs that weren't added for it."]}}